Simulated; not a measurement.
{"formula": "EuAl2S4", "space_group": "Cccm", "property": "dielectric response", "method": {"name": "r²SCAN finite displacements for the vibrations and the Born charges, by forces and Berry phases, and HSE06 perturbation theory for the electronic permittivity, at 0 K, in its magnetic order", "program": "dft", "known_error": "In our tests of this method on magnetic insulators in which HSE06 gave a value, most of them with a U, the electronic permittivity was typically 5% from the measured one (12 crystals, whose mean errors reached 10%), and the static one typically 7% (15, many measured at room temperature, whose mean errors reached 21%)."}, "notes": ["Perturbation theory here doesn't take r²SCAN with spin, so the electronic permittivity is HSE06's, on the same structure. In our tests HSE06's electronic permittivity was 5% below the measured one in MnO, but 20 and 51% above it in two compounds of Eu.", "The indices and the reflectance, at normal incidence, hold well below the gap and above the vibrations, and the polarisability is by Clausius and Mossotti's relation. A single permittivity is a mean over directions, and the single index and the reflectance follow from the mean electronic permittivity. The principal indices are listed lowest first, and the birefringence is their spread.", "Tensors have x along a and y in the plane of a and b, and a Born tensor is that of the atom at its site's listed position, with a row for each direction of the field. An element's sites are numbered in the structure's order.", "The listed frequencies are harmonic, at Γ and transverse, with each degenerate set given once. Stability away from Γ wasn't calculated.", "The remaining notes are on the crystal's structure and ground state.", "r²SCAN can make the volume of a compound of divalent Eu 5% too small.", "r²SCAN puts europium's filled 4f states too high, so the real gap may be much wider than r²SCAN's.", "r²SCAN can choose the wrong magnetic order, or give one to a crystal that really has none."], "caution": "Some of these results are doubtful; see the notes after them.", "structure": {"cell": {"a": 5.941, "b": 10.419, "c": 10.451}, "sites": [["Eu", "4a", 0, 0, 0.25], ["Al", "8l", 0.0011, 0.2611, 0], ["S", "8k", 0.25, 0.25, 0.1635], ["S", "8l", 0.2332, 0.9129, 0]], "relaxed_in": "r²SCAN", "starting_structure": "a calculated one from the Materials Project"}, "values": {"static_permittivity": 8.21, "electronic_permittivity": 4.49, "ionic_permittivity": 3.72, "refractive_index": 2.12, "principal_refractive_indices": [2.093, 2.096, 2.166], "birefringence": 0.072, "reflectance_below_the_gap": 0.129, "electronic_polarisability_Å3_per_formula_unit": 20.8, "static_permittivity_tensor": [[8.81, 0, 0], [0, 8.15, 0], [0, 0, 7.66]], "electronic_permittivity_tensor": [[4.69, 0, 0], [0, 4.38, 0], [0, 0, 4.4]], "born_charges_e": [{"site": "Eu", "mean": 2.48, "tensor": [[1.93, 0, 0], [0, 2.74, 0], [0, 0, 2.79]]}, {"site": "Al", "mean": 2.47, "tensor": [[3.24, -0.28, 0], [0, 2.1, 0], [0, 0, 2.06]]}, {"site": "S1", "mean": -1.85, "tensor": [[-2.1, -0.28, 0], [-0.31, -1.47, 0], [0, 0, -1.97]]}, {"site": "S2", "mean": -1.86, "tensor": [[-2.1, 0.23, 0], [0.18, -2.0, 0], [0, 0, -1.48]]}], "infrared_active_frequencies_cm-1": [78, 79, 91, 104, 111, 210, 212, 216, 311, 320, 396, 399, 449, 457, 458], "permittivity_that_each_adds": [0.31, 0.25, 0.01, 0.76, 0.6, 0.02, 0.17, 0.19, 0.0, 0.0, 0.59, 0.11, 0.29, 0.2, 0.21], "other_optical_frequencies_cm-1": [49, 65, 103, 116, 131, 136, 159, 171, 181, 183, 185, 197, 208, 290, 290, 361, 362, 366, 376, 380, 382, 496, 517, 521], "highest_polar_longitudinal_frequency_cm-1": 517}, "ground_state": {"method": "r²SCAN", "program": "dft", "energy_above_hull_meV_per_atom": 0, "magnetic_order": "ferromagnetic", "kind_of_order_is_decided_in_this_method": false}, "notes_on_the_results": {"notes": ["Of the 3.72 that the ions add to the mean permittivity, 0.76 comes from the vibration at 104 cm⁻¹ (kinetic energy 54% Eu, 31% S and 15% Al), 0.60 from that at 111 cm⁻¹ (53% Eu, 30% S and 17% Al) and 0.59 from that at 396 cm⁻¹ (66% Al and 34% S). The lowest vibration that adds 0.1 or more is at 78 cm⁻¹ (56% S, 28% Al and 16% Eu), and adds 0.31. The polar vibrations' mean frequency, weighted by what each adds and taken over inverse squares, is 128 cm⁻¹.", "The lowest optical vibration's kinetic energy is 96% Eu, and the highest one's 73% Al and 27% S.", "Where the gap without exact exchange is narrow or closed, as it is here, HSE06's electronic permittivity can be far off.", "The structure's symmetry forbids piezoelectricity.", "For comparison, the crystal was relaxed again and calculated wholly in PBEsol, with a U of 8.8 eV on Eu. Its volume there is 2.8% smaller. Its gap on the k-mesh is then 3.29 eV. That gives a mean electronic permittivity of 5.12 and a static one of 8.90, with the lowest vibration at 47 cm⁻¹. That relaxation, and any run in PBEsol with phonons or Berry phases, count in this record's times, but not in its values.", "The remaining notes are on the crystal's structure and ground state.", "The magnetic order is undecided, since the lowest states are too close to rank with confidence.", "The gap depends on the order: in r²SCAN and on the same k-points, another state, with opposed spins and no net moment, has a gap that is 0.10 eV wider."]}, "run_times": {"this_property": ["r²SCAN finite-difference Γ-point phonons with their ground state (14 atoms, 81 k-points, spin-polarised): 2.9 min on 16 vCPUs (AMD EPYC).", "r²SCAN single point with Berry-phase polarisation, 14 runs (14 atoms, 196 k-points, spin-polarised): 14 to 48 s each on 16 vCPUs (AMD EPYC), summing to 7.4 min.", "HSE06 single point (14 atoms, 32 k-points, spin-polarised): 37 s on 16 vCPUs (AMD EPYC).", "HSE06 DFPT permittivity and Born charges with their ground state (14 atoms, 32 k-points, further k-points of its own for the field's response, spin-polarised): 4.1 min on 32 vCPUs (AMD EPYC).", "PBEsol+U single point, 2 runs (14 atoms, spin-polarised): 12 s (32 k-points) and 22 s (120 k-points) on 4 vCPUs (AMD EPYC).", "PBEsol+U relaxation (14 atoms, 32 k-points, spin-polarised, 5 steps): 25 s on 4 vCPUs (AMD EPYC).", "PBEsol+U single point with band energies (14 atoms, 120 k-points, bands at 57 k-points, spin-polarised): 17 s on 16 vCPUs (AMD EPYC).", "PBEsol+U single point with band energies (14 atoms, 120 k-points, bands at 11 k-points, spin-polarised): 26 s on 4 vCPUs (AMD EPYC).", "PBEsol+U DFPT Γ-point phonons, permittivity and Born charges with their ground state (14 atoms, 32 k-points, further k-points of its own for the field's response, spin-polarised): 48 s on 16 vCPUs (AMD EPYC).", "Together these used 5.5 vCPU-hours."]}}